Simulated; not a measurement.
{"formula": "Cs2MgVF6", "space_group": "Fm-3m", "property": "magnetic ground state among collinear orders", "method": {"name": "r²SCAN+U (U = 1 eV on V)", "program": "dft", "known_error": "On oxides and halides with a U in our tests, it told rightly whether a magnet has a net moment or is an antiferromagnet in 158 of 184, missed measured ordered moments by 0.3 μB on average, and gave an order to 10 of 11 that really have none. Its competing phases and elements may have used any of our builds. Put on one zero, their energies agreed within 0.13 meV per atom in nine of ten, but about one magnetic run in fifty ended in another state."}, "notes": ["The moments are spins alone, and a site's is that within a sphere whose radius is about 0.4 of its atom's shortest bond.", "In our tests on five chlorides and bromides, the gap in r²SCAN with a U was up to 1.5 eV too narrow. We have tested no fluoride, whose gap may be several eV too narrow."], "caution": "Some of these results are doubtful; see the notes after them.", "values": {"magnetic_order": "ferromagnetic", "kind_of_order_is_decided_in_this_method": false, "net_moment_μB_per_formula_unit": 3.0, "magnetisation_T": 0.23, "site_moments_μB": {"V": 2.35}, "list_of_orders": [{"order": "spins opposed in 2/3 of the V–V pairs at 5.99 Å", "energy_meV_per_magnetic_atom": -0.1}, {"order": "spins opposed in half of the V–V pairs at 5.99 Å", "energy_meV_per_magnetic_atom": -0.1}, {"order": "parallel spins", "energy_meV_per_magnetic_atom": 0}, {"order": "no moments", "energy_meV_per_magnetic_atom": 3797}]}, "structure": {"cell": {"a": 8.464}, "sites": [["Cs", "8c", 0.25, 0.25, 0.25], ["Mg", "4a", 0, 0, 0], ["V", "4b", 0.5, 0.5, 0.5], ["F", "24e", 0.2445, 0, 0]], "relaxed_in": "r²SCAN+U (U = 1 eV on V)", "starting_structure": "a calculated one from the Alexandria database"}, "ground_state": {"method": "r²SCAN+U", "program": "dft", "energy_above_hull_meV_per_atom": 26}, "notes_on_the_results": {"notes": ["By their coarse meshes of k-points, the list's energies can be several meV off.", "The lowest orders that were compared lie within 1 meV per magnetic atom of each other, so in this method the crystal would order only below about 10 K, if at all, unless other pairs of spins couple more strongly.", "Another structure of this formula, one built by analogy with a form of Cs₂NaVF₆, in space group R-3m, lies 21 meV per atom below the crystal.", "The magnetic order is undecided, since the lowest states are too close to rank with confidence. One of them has opposed spins and no net moment, and the values are for another.", "No state is clearly lower than this one, of those found from four collinear starts. The list's distances and energies, per V, are from rougher runs with fewer k-points, on the structure relaxed from parallel spins. With the full k-points, and relaxed only where that promised a gain, the best other state lies 0.1 meV per V lower. That is so slight that parallel spins are shown by convention. The gap depends on the order: in r²SCAN+U and on the same k-points, another state, with opposed spins and no net moment, has a gap that is 0.08 eV wider. In the rougher runs, an opposed order at −0.1 meV per V has a gap in r²SCAN+U that is 0.16 eV wider than parallel spins'. In the list, the state at +3797 is a metal."]}}